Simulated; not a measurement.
{"material": "CuPd(110) on SiO₂(101) (α-cristobalite structure)", "family": "metal films on oxides and halides", "design": {"metal": "CuPd(110)", "substrate": "cristobalite-SiO2(101)"}, "interface": "CuPd(110) on SiO₂(101) (α-cristobalite structure)", "metal_structure": "caesium chloride", "model": "A clean film on a clean face, at 0 K. It is strained to a common cell with at least six of its atoms to a layer, and never to a smaller one or a multiple of that, even where the two lattices match, so it usually meets the face at many different sites. The work of adhesion is the work to part them, or twice the metal's surface energy if that is less. The contact angle follows from it by the Young–Dupré equation.", "method": "r²SCAN+rVV10 with PAW, in the DFT code. The learned potential PET-MAD searched for the face's reconstruction and the film's placing, and DFT relaxed the lowest that it found, with the ceramic's lower half held and the film's outer layers rigid. There is no dipole correction. The search had left different reconstructions on the slab's top and its underside, and the film was laid on each. The first is the top's, and the second is the underside's, copied to the top. The work is counted from the more stable interface, which is the second, to the lower of the two bare slabs and of the two free films. The structures, the distances and the work before the sides relax are that interface's. The ceramic's surface energy is that of a slab with the lower of those two reconstructions on both sides, by r²SCAN+rVV10, with its own PAW datasets and a smooth cutoff centred on 540 eV. Each material's crystal, the ceramic's surface energy and the metal's were calculated once beforehand, and aren't among this design's timed runs. The crystals are from the DFT code, and a surface energy whose method isn't given above is from the DFT code.", "check_against_measurements": {"summary": "The work of adhesion was compared with published wetting, mostly read at second hand (Harding 1970, Ogino 1973, Li 1992, Gladkikh 2015, and others). Nearly all is of liquid drops, whose works were divided by 0.78, the median ratio of the liquids' measured tensions to the calculated surface energies. On 46 pairs, changes were 0.73 J/m² off, against 0.84 for predicting none, but changes of substrate alone were no better than predicting none, and Fe, Co and Ni on silica came out about 1 J/m² too low. So the least change is supported only for a change of metal. A single contact angle, fitted to all pairs, does better, at 0.60. Pairs that reacted in the laboratory were left out, though some are allowed here, such as Ti on MgO. The angle was not scored, and the height and the barrier are unchecked. Three pairs that were found later, on Y₂O₃ and BaTiO₃, were missed by 0.4 to 0.6 J/m², and leave those figures nearly as they are. Only 16 of the listed crystals were compared, so the rest are unchecked, as are films of Sb, Bi and compounds.", "properties": {"work of adhesion": {"bar": "missed, with an error in a change of 0.73 J/m² where at most 0.45 was allowed, and 73% of signs right where 80% were needed", "least_change_taken_as_resolved": "0.8 J/m²"}}, "failed": {"a work of adhesion's change between two substrates": "an error in a change of 0.68 J/m², against a bar of 0.45 and 0.60 for predicting no change"}}, "warnings": ["The film is perfectly ordered, and none of its elements is let gather at a face. Its contact angle is only formal."], "caution": "Some of these results are doubtful; see the notes after them.", "work_of_adhesion_J_per_m2": null, "work_to_part_J_per_m2": null, "work_to_part_before_sides_relax_J_per_m2": null, "work_to_part_by_PET_MAD_J_per_m2": null, "given_back_as_sides_relax_J_per_m2": null, "contact_angle_degrees": null, "metal_surface_energy_J_per_m2": 1.95, "ceramic_surface_energy_mean_of_both_faces_J_per_m2": 0.78, "first_layer_above_highest_ceramic_atom_angstrom": null, "first_layer_to_nearest_ceramic_atom": null, "in_the_top_angstrom_of_a_cell_of_the_bare_face": "1 O, for the reconstruction under the film", "area_angstrom2": 122.5, "film_principal_strains": [-0.0063, -0.0094], "angle_as_laid_between_film_shortest_in_plane_bond_and_face_shortest_repeat_degrees": 54.8, "k_mesh": [3, 2, 1], "electron_barrier_with_HSE06_edges_eV": null, "ceramic_HSE06_gap_on_its_mesh_eV": 7.63, "barrier_range_over_the_middle_atoms_eV": null, "barrier_definition": "The bulk's HSE06 conduction edge, lined up on the electrostatic potential at the slab's middle atoms, less the slab's r²SCAN+rVV10 Fermi level. The range is the span of those atoms' line-ups. That span is between single sites of a thin, relaxed slab, and isn't the mean's error. In 173 test designs the innermost atoms alone moved the mean by at most about 0.25 eV.", "crystals": ["SiO₂ is indexed in P41212, with a = 4.897 Å, c = 6.746 Å, as DFT relaxed it. It started from the Crystallography Open Database's entry 9009686, which PET-MAD relaxed first.", "CuPd is indexed in Pm-3m, with a = 2.966 Å, as DFT relaxed it. It started from the Crystallography Open Database's entry 9008813, which PET-MAD relaxed first."], "structure_relaxed_by_PET_MAD": {"cell_angstrom": [[-8.336, 0.0, 0.0], [0.0, -14.691, 0.0], [0.0, 0.0, 35.14]], "elements": ["O", "O", "O", "O", "O", "O", "Si", "Si", "Si", "O", "O", "O", "Si", "Si", "Si", "O", "O", "O", "O", "O", "O", "Si", "Si", "Si", "O", "O", "O", "Si", "Si", "Si", "O", "O", "O", "O", "O", "O", "O", "O", "O", "O", "O", "O", "Si", "Si", "Si", "O", "O", "O", "Si", "Si", "Si", "O", "O", "O", "O", "O", "O", "Si", "Si", "Si", "O", "O", "O", "Si", "Si", "Si", "O", "O", "O", "O", "O", "O", "O", "O", "O", "O", "O", "O", "Si", "Si", "Si", "O", "O", "O", "Si", "Si", "Si", "O", "O", "O", "O", "O", "O", "Si", "Si", "Si", "O", "O", "O", "Si", "Si", "Si", "O", "O", "O", "O", "O", "O", "O", "O", "O", "O", "O", "O", "Si", "Si", "Si", "O", "O", "O", "Si", "Si", "Si", "O", "O", "O", "O", "O", "O", "Si", "Si", "Si", "O", "O", "O", "Si", "Si", "Si", "O", "O", "O", "O", "O", "O", "Pd", "Pd", "Pd", "Pd", "Pd", "Pd", "Pd", "Pd", "Pd", "Pd", "Cu", "Cu", "Cu", "Cu", "Cu", "Cu", "Cu", "Cu", "Cu", "Cu", "Pd", "Pd", "Pd", "Pd", "Pd", "Pd", "Pd", "Pd", "Pd", "Pd", "Cu", "Cu", "Cu", "Cu", "Cu", "Cu", "Cu", "Cu", "Cu", "Cu", "Pd", "Pd", "Pd", "Pd", "Pd", "Pd", "Pd", "Pd", "Pd", "Pd", "Cu", "Cu", "Cu", "Cu", "Cu", "Cu", "Cu", "Cu", "Cu", "Cu", "Pd", "Pd", "Pd", "Pd", "Pd", "Pd", "Pd", "Pd", "Pd", "Pd", "Cu", "Cu", "Cu", "Cu", "Cu", "Cu", "Cu", "Cu", "Cu", "Cu"], "positions_angstrom": [[-5.527, -6.988, 5.5], [-5.527, -2.092, 5.5], [-5.527, -11.885, 5.5], [-7.74, -8.296, 6.55], [-7.74, -3.398, 6.55], [-7.74, -13.192, 6.55], [-0.417, -8.835, 7.697], [-0.417, -3.938, 7.697], [-0.417, -13.732, 7.697], [-0.844, -5.47, 7.425], [-0.844, -0.573, 7.425], [-0.844, -10.367, 7.425], [-4.929, -6.033, 6.72], [-4.929, -1.136, 6.72], [-4.929, -10.93, 6.72], [-5.401, -9.414, 6.678], [-5.401, -4.517, 6.678], [-5.401, -14.311, 6.678], [-5.673, -6.986, 7.857], [-5.673, -2.089, 7.857], [-5.673, -11.882, 7.857], [-6.161, -8.008, 6.639], [-6.161, -3.112, 6.639], [-6.161, -12.905, 6.639], [-1.748, -7.931, 7.692], [-1.748, -3.034, 7.692], [-1.748, -12.828, 7.692], [-2.122, -6.371, 7.845], [-2.122, -1.474, 7.845], [-2.122, -11.268, 7.845], [-3.333, -6.038, 6.838], [-3.333, -1.141, 6.838], [-3.333, -10.935, 6.838], [-7.99, -8.707, 9.103], [-7.99, -3.81, 9.103], [-7.99, -13.604, 9.103], [-2.543, -6.062, 9.364], [-2.543, -1.165, 9.364], [-2.543, -10.959, 9.364], [-5.753, -8.778, 10.438], [-5.753, -3.881, 10.438], [-5.753, -13.674, 10.438], [-7.338, -9.053, 10.53], [-7.338, -4.156, 10.53], [-7.338, -13.95, 10.53], [-7.6, -5.707, 10.88], [-7.6, -0.81, 10.88], [-7.6, -10.604, 10.88], [-2.906, -5.927, 10.928], [-2.906, -1.03, 10.928], [-2.906, -10.824, 10.928], [-3.278, -9.28, 11.217], [-3.278, -4.384, 11.217], [-3.278, -14.177, 11.217], [-4.184, -6.834, 11.312], [-4.184, -1.937, 11.312], [-4.184, -11.731, 11.312], [-4.594, -8.385, 11.488], [-4.594, -3.488, 11.488], [-4.594, -13.282, 11.488], [-8.035, -8.143, 11.67], [-8.035, -3.246, 11.67], [-8.035, -13.04, 11.67], [-0.061, -6.602, 11.965], [-0.061, -1.706, 11.965], [-0.061, -11.499, 11.965], [-1.648, -6.356, 11.833], [-1.648, -1.459, 11.833], [-1.648, -11.253, 11.833], [-5.118, -8.649, 13.001], [-5.135, -3.75, 12.994], [-5.132, -13.535, 12.997], [-7.965, -6.22, 13.473], [-7.962, -1.318, 13.472], [-7.965, -11.108, 13.473], [-3.069, -8.782, 14.668], [-3.066, -3.884, 14.618], [-3.066, -13.683, 14.629], [-4.653, -9.029, 14.489], [-4.653, -4.132, 14.476], [-4.654, -13.921, 14.48], [-4.983, -5.68, 14.794], [-4.993, -0.78, 14.782], [-4.986, -10.578, 14.802], [-0.151, -5.939, 14.971], [-0.15, -1.042, 14.97], [-0.151, -10.835, 14.971], [-0.552, -9.287, 15.187], [-0.552, -4.388, 15.166], [-0.551, -14.184, 15.176], [-1.45, -6.83, 15.339], [-1.452, -1.934, 15.325], [-1.453, -11.727, 15.324], [-1.819, -8.378, 15.59], [-1.825, -3.484, 15.554], [-1.824, -13.276, 15.562], [-5.46, -8.139, 15.572], [-5.444, -3.24, 15.571], [-5.442, -13.034, 15.581], [-5.711, -6.586, 15.912], [-5.71, -1.687, 15.905], [-5.712, -11.484, 15.923], [-7.288, -6.298, 15.989], [-7.29, -1.407, 15.993], [-7.293, -11.203, 15.994], [-2.178, -8.545, 17.165], [-2.211, -3.665, 17.118], [-2.209, -13.448, 17.127], [-5.086, -6.255, 17.364], [-5.084, -1.341, 17.355], [-5.102, -11.138, 17.38], [-1.472, -8.5, 19.732], [-1.461, -3.595, 19.658], [-1.458, -13.396, 19.672], [-2.648, -8.837, 18.666], [-2.657, -3.948, 18.627], [-2.651, -13.737, 18.635], [-3.02, -5.503, 18.836], [-3.009, -0.605, 18.832], [-3.025, -10.392, 18.852], [-6.955, -5.596, 19.875], [-6.939, -0.711, 19.729], [-6.95, -10.514, 19.925], [-7.483, -9.478, 18.743], [-7.524, -4.689, 18.612], [-7.402, -14.246, 18.639], [-7.723, -6.994, 20.026], [-7.689, -2.103, 19.502], [-7.717, -11.912, 20.043], [-8.219, -8.498, 19.86], [-8.202, -3.599, 19.652], [-8.208, -13.41, 19.817], [-3.934, -7.934, 19.067], [-3.937, -3.045, 19.036], [-3.93, -12.833, 19.052], [-4.351, -6.403, 18.775], [-4.338, -1.508, 18.759], [-4.352, -11.299, 18.782], [-5.378, -5.866, 19.923], [-5.37, -0.98, 19.908], [-5.373, -10.782, 19.948], [-7.578, -9.469, 21.067], [-7.528, -4.438, 20.941], [-7.64, -14.508, 20.955], [-7.654, -9.503, 23.307], [-11.824, -9.503, 23.295], [-7.656, -12.43, 23.328], [-11.823, -12.442, 23.301], [-7.666, -15.353, 23.233], [-11.82, -15.389, 23.299], [-7.644, -18.343, 23.232], [-11.824, -18.308, 23.3], [-7.66, -21.266, 23.325], [-11.817, -21.257, 23.289], [-9.75, -10.977, 23.323], [-5.56, -10.981, 23.316], [-9.757, -13.901, 23.324], [-5.558, -13.906, 23.333], [-9.729, -16.855, 23.308], [-5.58, -16.841, 23.312], [-9.75, -19.787, 23.322], [-5.552, -19.799, 23.331], [-9.749, -22.723, 23.314], [-5.559, -22.713, 23.328], [-9.745, -9.501, 25.428], [-5.562, -9.505, 25.428], [-9.729, -12.442, 25.432], [-5.58, -12.439, 25.434], [-9.737, -15.384, 25.424], [-5.574, -15.384, 25.428], [-9.735, -18.313, 25.425], [-5.572, -18.312, 25.426], [-9.73, -21.256, 25.429], [-5.58, -21.254, 25.435], [-7.656, -10.95, 25.413], [-11.821, -10.978, 25.402], [-7.655, -13.93, 25.401], [-11.824, -13.911, 25.403], [-7.655, -16.849, 25.324], [-11.823, -16.849, 25.408], [-7.655, -19.767, 25.399], [-11.823, -19.788, 25.399], [-7.654, -22.746, 25.414], [-11.824, -22.718, 25.4], [-7.649, -9.503, 27.542], [-11.817, -9.503, 27.542], [-7.649, -12.441, 27.542], [-11.817, -12.441, 27.542], [-7.649, -15.379, 27.542], [-11.817, -15.379, 27.542], [-7.649, -18.317, 27.542], [-11.817, -18.317, 27.542], [-7.649, -21.255, 27.542], [-11.817, -21.255, 27.542], [-9.733, -10.972, 27.542], [-5.565, -10.972, 27.542], [-9.733, -13.91, 27.542], [-5.565, -13.91, 27.542], [-9.733, -16.848, 27.542], [-5.565, -16.848, 27.542], [-9.733, -19.786, 27.542], [-5.565, -19.786, 27.542], [-9.733, -22.724, 27.542], [-5.565, -22.724, 27.542], [-9.733, -9.503, 29.64], [-5.565, -9.503, 29.64], [-9.733, -12.441, 29.64], [-5.565, -12.441, 29.64], [-9.733, -15.379, 29.64], [-5.565, -15.379, 29.64], [-9.733, -18.317, 29.64], [-5.565, -18.317, 29.64], [-9.733, -21.255, 29.64], [-5.565, -21.255, 29.64], [-7.649, -10.972, 29.64], [-11.817, -10.972, 29.64], [-7.649, -13.91, 29.64], [-11.817, -13.91, 29.64], [-7.649, -16.848, 29.64], [-11.817, -16.848, 29.64], [-7.649, -19.786, 29.64], [-11.817, -19.786, 29.64], [-7.649, -22.724, 29.64], [-11.817, -22.724, 29.64]]}, "structure_relaxed_by_DFT": {"cell_angstrom": [[-8.336, 0.0, 0.0], [0.0, -14.691, 0.0], [0.0, 0.0, 35.14]], "elements": ["O", "O", "O", "O", "O", "O", "Si", "Si", "Si", "O", "O", "O", "Si", "Si", "Si", "O", "O", "O", "O", "O", "O", "Si", "Si", "Si", "O", "O", "O", "Si", "Si", "Si", "O", "O", "O", "O", "O", "O", "O", "O", "O", "O", "O", "O", "Si", "Si", "Si", "O", "O", "O", "Si", "Si", "Si", "O", "O", "O", "O", "O", "O", "Si", "Si", "Si", "O", "O", "O", "Si", "Si", "Si", "O", "O", "O", "O", "O", "O", "O", "O", "O", "O", "O", "O", "Si", "Si", "Si", "O", "O", "O", "Si", "Si", "Si", "O", "O", "O", "O", "O", "O", "Si", "Si", "Si", "O", "O", "O", "Si", "Si", "Si", "O", "O", "O", "O", "O", "O", "O", "O", "O", "O", "O", "O", "Si", "Si", "Si", "O", "O", "O", "Si", "Si", "Si", "O", "O", "O", "O", "O", "O", "Si", "Si", "Si", "O", "O", "O", "Si", "Si", "Si", "O", "O", "O", "O", "O", "O", "Pd", "Pd", "Pd", "Pd", "Pd", "Pd", "Pd", "Pd", "Pd", "Pd", "Cu", "Cu", "Cu", "Cu", "Cu", "Cu", "Cu", "Cu", "Cu", "Cu", "Pd", "Pd", "Pd", "Pd", "Pd", "Pd", "Pd", "Pd", "Pd", "Pd", "Cu", "Cu", "Cu", "Cu", "Cu", "Cu", "Cu", "Cu", "Cu", "Cu", "Pd", "Pd", "Pd", "Pd", "Pd", "Pd", "Pd", "Pd", "Pd", "Pd", "Cu", "Cu", "Cu", "Cu", "Cu", "Cu", "Cu", "Cu", "Cu", "Cu", "Pd", "Pd", "Pd", "Pd", "Pd", "Pd", "Pd", "Pd", "Pd", "Pd", "Cu", "Cu", "Cu", "Cu", "Cu", "Cu", "Cu", "Cu", "Cu", "Cu"], "positions_angstrom": [[-5.527, -6.988, 5.5], [-5.527, -2.092, 5.5], [-5.527, -11.885, 5.5], [-7.74, -8.296, 6.55], [-7.74, -3.398, 6.55], [-7.74, -13.192, 6.55], [-0.417, -8.835, 7.697], [-0.417, -3.938, 7.697], [-0.417, -13.732, 7.697], [-0.844, -5.47, 7.425], [-0.844, -0.573, 7.425], [-0.844, -10.367, 7.425], [-4.929, -6.033, 6.72], [-4.929, -1.136, 6.72], [-4.929, -10.93, 6.72], [-5.401, -9.414, 6.678], [-5.401, -4.517, 6.678], [-5.401, -14.311, 6.678], [-5.673, -6.986, 7.857], [-5.673, -2.089, 7.857], [-5.673, -11.882, 7.857], [-6.161, -8.008, 6.639], [-6.161, -3.112, 6.639], [-6.161, -12.905, 6.639], [-1.748, -7.931, 7.692], [-1.748, -3.034, 7.692], [-1.748, -12.828, 7.692], [-2.122, -6.371, 7.845], [-2.122, -1.474, 7.845], [-2.122, -11.268, 7.845], [-3.333, -6.038, 6.838], [-3.333, -1.141, 6.838], [-3.333, -10.935, 6.838], [-7.99, -8.707, 9.103], [-7.99, -3.81, 9.103], [-7.99, -13.604, 9.103], [-2.543, -6.062, 9.364], [-2.543, -1.165, 9.364], [-2.543, -10.959, 9.364], [-5.753, -8.778, 10.438], [-5.753, -3.881, 10.438], [-5.753, -13.674, 10.438], [-7.338, -9.053, 10.53], [-7.338, -4.156, 10.53], [-7.338, -13.95, 10.53], [-7.6, -5.707, 10.88], [-7.6, -0.81, 10.88], [-7.6, -10.604, 10.88], [-2.906, -5.927, 10.928], [-2.906, -1.03, 10.928], [-2.906, -10.824, 10.928], [-3.278, -9.28, 11.217], [-3.278, -4.384, 11.217], [-3.278, -14.177, 11.217], [-4.184, -6.834, 11.312], [-4.184, -1.937, 11.312], [-4.184, -11.731, 11.312], [-4.594, -8.385, 11.488], [-4.594, -3.488, 11.488], [-4.594, -13.282, 11.488], [-8.035, -8.143, 11.67], [-8.035, -3.246, 11.67], [-8.035, -13.04, 11.67], [-0.061, -6.602, 11.965], [-0.061, -1.706, 11.965], [-0.061, -11.499, 11.965], [-1.648, -6.356, 11.833], [-1.648, -1.459, 11.833], [-1.648, -11.253, 11.833], [-5.13, -8.656, 12.99], [-5.151, -3.753, 12.983], [-5.15, -13.544, 12.984], [-7.956, -6.217, 13.465], [-7.957, -1.318, 13.466], [-7.956, -11.11, 13.465], [-3.064, -8.791, 14.62], [-3.062, -3.884, 14.563], [-3.061, -13.686, 14.564], [-4.653, -9.042, 14.481], [-4.653, -4.14, 14.465], [-4.653, -13.934, 14.466], [-4.982, -5.692, 14.763], [-4.986, -0.796, 14.76], [-4.99, -10.591, 14.784], [-0.146, -5.944, 14.968], [-0.148, -1.048, 14.969], [-0.149, -10.844, 14.968], [-0.551, -9.294, 15.166], [-0.555, -4.394, 15.151], [-0.556, -14.19, 15.16], [-1.447, -6.84, 15.312], [-1.45, -1.943, 15.309], [-1.456, -11.737, 15.298], [-1.824, -8.389, 15.568], [-1.837, -3.494, 15.534], [-1.839, -13.286, 15.536], [-5.453, -8.148, 15.56], [-5.438, -3.251, 15.56], [-5.432, -13.048, 15.568], [-5.699, -6.592, 15.903], [-5.698, -1.696, 15.902], [-5.706, -11.497, 15.92], [-7.28, -6.308, 15.976], [-7.281, -1.415, 15.978], [-7.291, -11.223, 15.981], [-2.208, -8.56, 17.123], [-2.266, -3.688, 17.073], [-2.275, -13.467, 17.074], [-5.05, -6.252, 17.332], [-5.058, -1.347, 17.333], [-5.088, -11.15, 17.361], [-1.456, -8.497, 19.664], [-1.435, -3.568, 19.577], [-1.436, -13.369, 19.578], [-2.65, -8.852, 18.644], [-2.66, -3.957, 18.61], [-2.661, -13.746, 18.611], [-3.0, -5.518, 18.812], [-2.994, -0.621, 18.799], [-3.008, -10.414, 18.803], [-6.952, -5.574, 19.826], [-6.936, -0.69, 19.69], [-6.94, -10.486, 19.886], [-7.457, -9.457, 18.685], [-7.496, -4.664, 18.545], [-7.374, -14.229, 18.578], [-7.728, -6.97, 19.899], [-7.667, -2.083, 19.4], [-7.705, -11.888, 19.928], [-8.202, -8.485, 19.807], [-8.174, -3.578, 19.594], [-8.188, -13.394, 19.759], [-3.941, -7.952, 19.024], [-3.944, -3.059, 19.012], [-3.944, -12.85, 19.026], [-4.339, -6.411, 18.764], [-4.331, -1.515, 18.76], [-4.347, -11.308, 18.78], [-5.377, -5.863, 19.879], [-5.367, -0.967, 19.879], [-5.362, -10.761, 19.92], [-7.575, -9.446, 21.013], [-7.522, -4.416, 20.876], [-7.658, -14.496, 20.892], [-7.65, -9.502, 23.301], [-11.821, -9.503, 23.29], [-7.651, -12.433, 23.333], [-11.82, -12.442, 23.289], [-7.66, -15.361, 23.264], [-11.816, -15.382, 23.289], [-7.642, -18.337, 23.257], [-11.823, -18.315, 23.289], [-7.656, -21.263, 23.333], [-11.814, -21.256, 23.288], [-9.744, -10.984, 23.308], [-5.556, -10.987, 23.319], [-9.748, -13.895, 23.319], [-5.558, -13.903, 23.319], [-9.734, -16.857, 23.3], [-5.568, -16.841, 23.305], [-9.744, -19.79, 23.31], [-5.554, -19.806, 23.325], [-9.745, -22.717, 23.314], [-5.558, -22.707, 23.317], [-9.745, -9.505, 25.403], [-5.559, -9.502, 25.405], [-9.73, -12.44, 25.411], [-5.575, -12.443, 25.412], [-9.736, -15.384, 25.401], [-5.57, -15.382, 25.404], [-9.736, -18.316, 25.402], [-5.568, -18.314, 25.403], [-9.73, -21.253, 25.408], [-5.575, -21.257, 25.415], [-7.652, -10.95, 25.401], [-11.821, -10.978, 25.383], [-7.654, -13.927, 25.398], [-11.82, -13.91, 25.383], [-7.653, -16.851, 25.342], [-11.82, -16.848, 25.384], [-7.651, -19.768, 25.396], [-11.821, -19.788, 25.382], [-7.654, -22.747, 25.403], [-11.819, -22.719, 25.383], [-7.652, -9.503, 27.508], [-11.82, -9.503, 27.508], [-7.652, -12.442, 27.508], [-11.82, -12.442, 27.508], [-7.652, -15.38, 27.508], [-11.82, -15.38, 27.508], [-7.652, -18.318, 27.508], [-11.82, -18.318, 27.508], [-7.652, -21.256, 27.508], [-11.82, -21.256, 27.508], [-9.736, -10.972, 27.508], [-5.568, -10.972, 27.508], [-9.736, -13.911, 27.508], [-5.568, -13.911, 27.508], [-9.736, -16.849, 27.508], [-5.568, -16.849, 27.508], [-9.736, -19.787, 27.508], [-5.568, -19.787, 27.508], [-9.736, -22.725, 27.508], [-5.568, -22.725, 27.508], [-9.736, -9.503, 29.606], [-5.568, -9.503, 29.606], [-9.736, -12.442, 29.606], [-5.568, -12.442, 29.606], [-9.736, -15.38, 29.606], [-5.568, -15.38, 29.606], [-9.736, -18.318, 29.606], [-5.568, -18.318, 29.606], [-9.736, -21.256, 29.606], [-5.568, -21.256, 29.606], [-7.652, -10.972, 29.606], [-11.82, -10.972, 29.606], [-7.652, -13.911, 29.606], [-11.82, -13.911, 29.606], [-7.652, -16.849, 29.606], [-11.82, -16.849, 29.606], [-7.652, -19.787, 29.606], [-11.82, -19.787, 29.606], [-7.652, -22.725, 29.606], [-11.82, -22.725, 29.606]]}, "notes_on_the_results": {"warnings": ["The face's reconstructions come from short searches, so the film or the bare face may prefer yet another."], "why_null": "Values of work_of_adhesion_J_per_m2, work_to_part_J_per_m2, work_to_part_before_sides_relax_J_per_m2, work_to_part_by_PET_MAD_J_per_m2, given_back_as_sides_relax_J_per_m2, contact_angle_degrees, first_layer_above_highest_ceramic_atom_angstrom, first_layer_to_nearest_ceramic_atom, electron_barrier_with_HSE06_edges_eV and barrier_range_over_the_middle_atoms_eV that aren't known to be sound are left out."}, "run_times": ["search of a film's placings with PET-MAD (224 atoms): 231 s on 16 vCPUs (AMD EPYC).", "r²SCAN+rVV10 relaxation of a slab, 5 runs (80 to 224 atoms): 102 to 1,010 s each on 16 vCPUs (AMD EPYC, Intel Xeon).", "r²SCAN+rVV10 single point of a bare slab, 2 runs (144 atoms): 46 to 58 s each on 16 vCPUs (AMD EPYC, Intel Xeon).", "r²SCAN+rVV10 single point of a bare film in the DFT code, 2 runs (80 atoms): 119 to 215 s each on 16 vCPUs (Intel Xeon).", "r²SCAN+rVV10 single point of a joined cell, 2 runs (224 atoms): 102 to 208 s each on 32 vCPUs (AMD EPYC, Intel Xeon).", "r²SCAN+rVV10 single point of a crystal (12 atoms): 40 s on 16 vCPUs (Intel Xeon).", "HSE06 single point of a crystal (12 atoms): 16 s on 16 vCPUs (Intel Xeon).", "search of a film's placings with PET-MAD (224 atoms): 190 s on 16 vCPUs (AMD EPYC).", "r²SCAN+rVV10 relaxation of a joined cell (224 atoms): 399 s on 32 vCPUs (AMD EPYC).", "r²SCAN+rVV10 relaxation of a bare slab, 2 runs (144 atoms): 165 to 183 s each on 16 vCPUs (Intel Xeon).", "r²SCAN+rVV10 relaxation of a bare film in the DFT code, 2 runs (80 atoms): 176 to 356 s each on 16 vCPUs (Intel Xeon)."]}